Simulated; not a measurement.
{"formula": "HfP2O7", "space_group": "P-1", "property": "orbital make-up of the electronic states", "method": {"name": "r²SCAN, with Löwdin's projections of the states", "program": "our DFT code", "known_error": "In our tests on 61 crystals, our DFT code and VASP agreed within 0.05 eV on a centre and 1 point on a share nine times in ten, but another choice of orbitals often changes a share by 10 to 60% of itself, and typically moves a centre by 0.1 eV, or by 0.3 for an early metal's d and 0.7 for a metal's p."}, "notes": ["Our DFT code projects the states on free atoms' orbitals, made orthogonal by Löwdin's method, and our own script averages over energy, so counts and shares are approximate.", "A shell's centre is the mean energy of the middle 80% of its filled states, over all its element's atoms, and its marks are the means around their 10% and 90% points. Its count includes its share of the bonds, so a formally empty shell has one too.", "What a shell has below the lowest energy that is counted, as in the 2s bands of N, O and F, is left out, so its count can be short.", "Energies are from the valence-band top, and states are counted down to −12 eV. A shell may have gaps between its marks, so its centre is a mean and needn't be a level. Weight in a distant band can pull a mark far out, and the centre too.", "The shares of the highest filled and the lowest empty state are means over any states that are degenerate with them. Those within 0.3 eV can differ, since a flatter band nearby can outweigh that state.", "The rest of the states lies in shells that aren't named, such as most elements' outer s, or in no orbital, as between the atoms. Most metals' empty p shells aren't projected on, so their neighbours' counts and shares take in part of that weight.", "These states are calculated without spin–orbit coupling, which would split Hf 5d.", "The remaining notes are on the crystal's structure and ground state.", "The gap in r²SCAN is typically 20 to 30% too narrow, by our tests."], "caution": "The crystal's structure or ground state is in some doubt; see the notes after the results.", "values": {"filled_shells": {"Hf 5d": {"electrons_per_atom": 1.7, "centre_eV": -3.78, "lower_mark_eV": -6.8, "upper_mark_eV": -1.2}, "P 3p": {"electrons_per_atom": 1.1, "centre_eV": -5.12, "lower_mark_eV": -8.2, "upper_mark_eV": -2.1}, "O 2p": {"electrons_per_atom": 5.0, "centre_eV": -2.67, "lower_mark_eV": -6.4, "upper_mark_eV": -0.4}}, "shares_within_0.3_eV_of_the_valence_band_top_percent": {"O 2p": 98, "Hf 5d": 1, "the rest": 1}, "shares_within_0.3_eV_of_the_conduction_band_bottom_percent": {"Hf 5d": 77, "O 2p": 9, "P 3p": 6, "the rest": 8}, "shares_of_the_highest_filled_state_percent": {"O 2p": 98, "the rest": 1}, "shares_of_the_lowest_empty_state_percent": {"Hf 5d": 74, "P 3p": 12, "O 2p": 5, "the rest": 9}}, "structure": {"cell": {"a": 5.045, "b": 7.144, "c": 8.434, "alpha": 91.81, "beta": 94.34, "gamma": 105.66}, "sites": [["Hf", "1a", 0, 0, 0], ["Hf", "1h", 0.5, 0.5, 0.5], ["P", "2i", 0.0013, 0.3663, 0.7399], ["P", "2i", 0.3718, 0.7477, 0.8115], ["O", "2i", 0.0833, 0.8064, 0.1585], ["O", "2i", 0.167, 0.3299, 0.6048], ["O", "2i", 0.1833, 0.8789, 0.8267], ["O", "2i", 0.2024, 0.5348, 0.8578], ["O", "2i", 0.2424, 0.5614, 0.3193], ["O", "2i", 0.3768, 0.1938, 0.0694], ["O", "2i", 0.4474, 0.7266, 0.6421]], "relaxed_in": "r²SCAN", "starting_structure": "a calculated one from the Materials Project"}, "ground_state": {"method": "r²SCAN", "program": "our DFT code", "energy_above_hull_meV_per_atom": 17, "magnetic_order": "none"}, "notes_on_the_results": {"notes": ["The remaining notes are on the crystal's structure and ground state.", "The crystal lies 17 meV per atom above another structure of this formula, one from the Materials Project in space group P2_1/c."]}, "run_times": {"this_property": ["Our DFT code, r²SCAN single point with density of states (20 atoms, 60 k-points, 672-point k-mesh for the density of states): 58 s on 16 vCPUs (AMD EPYC)."]}}